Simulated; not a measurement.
{"formula": "FrNiPS4", "space_group": "I4/mcm", "property": "electric field gradients and quadrupole couplings", "method": {"name": "r²SCAN+rVV10", "program": "our DFT code", "known_error": "In our tests on 74 crystals, 83 quadrupole couplings of various elements lay typically 10% from the measured ones, and within 25% four times in five, though small ones can be far off."}, "notes": ["The gradients are for atoms at rest. Vzz is the tensor's principal value of largest size. A coupling is the size of eQVzz/h, for the isotope's tabulated quadrupole moment Q (Stone, IAEA, INDC(NDS)-0833, 2021).", "The gradient at Ni is less sure than the known error says. In our repeats of gradients over 0.3 × 10²¹ V/m² that passed our other checks, our DFT code's and VASP's sizes differed by over a quarter at 17 of 48 sites of Ni and 12 of 44 of Ir, against 4% of all others.", "We haven't compared a gradient at Fr with measurement, so the known error doesn't cover it.", "The values leave out spin–orbit coupling.", "The remaining notes are on the crystal's structure and ground state.", "Nearly all the compounds of Fr from which the hull is built are copies of like elements' compounds, so a missing competing phase is likelier than usual.", "The gap in r²SCAN+rVV10 is typically 20 to 30% too narrow, by our tests."], "values": {"sites": {"Fr": {"Vzz_1e21_V_per_m2": 17.2, "asymmetry": 0.0}, "Ni": {"Vzz_1e21_V_per_m2": -19.4, "asymmetry": 0.04, "isotope": "61Ni", "quadrupole_coupling_size_MHz": 75.8, "highest_NQR_line_MHz": 37.9}, "P": {"Vzz_1e21_V_per_m2": -0.87, "asymmetry": 0.0}, "S": {"Vzz_1e21_V_per_m2": 15.7, "asymmetry": 0.72, "Vzz_axis": "at 13° to its shortest bond (to P)", "isotope": "33S", "quadrupole_coupling_size_MHz": 26.3, "highest_NQR_line_MHz": 14.2}}}, "structure": {"cell": {"a": 8.605, "c": 11.795}, "sites": [["Fr", "4a", 0, 0, 0.25], ["Ni", "4d", 0, 0.5, 0], ["P", "4b", 0, 0.5, 0.25], ["S", "16l", 0.1253, 0.6253, 0.1343]], "relaxed_in": "r²SCAN+rVV10", "starting_structure": "a guess, made by putting other elements into another crystal's structure, with its cell estimated from like compounds, by learned potentials and a fit to DFT's volumes"}, "ground_state": {"method": "r²SCAN+rVV10", "program": "our DFT code", "energy_above_hull_meV_per_atom": 55, "magnetic_order": "none"}, "notes_on_the_results": {"notes": ["By Löwdin's projections, S's p orbital along the axis of Vzz holds 1.21 electrons, and the two across it 1.71 each on average. These counts move charge from anions to cations, so they compare only between sites with like neighbours, and to about 0.03 electron. In our tests such counts followed large changes of a gradient, but not always those of about 10%."]}, "run_times": {"this_property": ["Our DFT code, r²SCAN+rVV10 single point with electric field gradients (14 atoms, 5×5×5 k-mesh): 72 s on 4 vCPUs (Intel Xeon).", "Our DFT code, r²SCAN+rVV10 single point (14 atoms, 5×5×5 k-mesh): 99 s on 4 vCPUs (Intel Xeon).", "Together these used 11 vCPU-minutes."]}}